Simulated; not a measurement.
{"material": "Imm2 Cu₂SnTe₃(010) on Fddd TiSi₂(010)", "family": "joints between two conductors", "design": {"substrate": "TiSi2", "film": "Cu2SnTe3", "fit": 1}, "method": "One abrupt interface between two stoichiometric slabs in vacuum, at 0 K, with the film strained to the substrate. Indices are on the axes of each space group's standard setting. Each crystal was relaxed beforehand in r²SCAN+rVV10 in VASP. The learned potential PET-MAD ranked its faces and endings, and with D3 chose the arrangement, and but for magnetic metals and some other magnets set the film's thinning and inner displacements and each slab's far face, which DFT holds as they are. r²SCAN+rVV10 in our DFT code (PAW, 480 eV, dipole correction) relaxed up to 6 Å on each side of the interface, and the same atoms of each slab alone, for up to three pairs of endings. The values are those of the pair with the highest work of separation less the cost of its two cuts, which is the potential's less what the bare slabs gain in DFT.", "check_against_measurements": {"summary": "The works were compared with published values for 30 pairs. The 6 pairs of solid elements, whose values rest on estimated surface energies, were 0.27 J/m² off (root mean square), but the 24 of a metal on a carbide, nitride or boride, mostly measured as liquid drops and then raised by 28% (the median by which the solid metals' calculated surface energies exceed their liquids' measured surface tensions), were 1.3 J/m² too high on average, and their differences hardly beat predicting none (1.15 against 1.26 J/m²). The work functions of 41 faces, nearly all of elements, were 0.31 eV off, and 0.11 eV too low on average. Works between other compounds, and the distance, are unchecked. About a fifth of the library was added after this comparison: most of its magnets, ordered alloys and semimetals, every crystal of over 24 atoms, and those with Pr, Nd or a noble gas.", "properties": {"work of separation": {"bar": "missed, with an error in a change of 1.18 J/m², against a bar of 0.45 and 1.44 for predicting no change", "least_change_taken_as_resolved": "1.45 J/m²"}, "contact potential": {"bar": "missed, with an error in a change of 0.41 eV, against a bar of 0.30 and 0.82 for predicting no change", "least_change_taken_as_resolved": "0.45 eV"}}}, "warnings": ["Nothing tests how far the two crystals would react in time, or whether this interface could be grown. Other faces, endings or oxygen contents can give very different values."], "caution": "Some of these results are doubtful; see the notes after them.", "substrate": {"formula": "TiSi2", "space_group": "Fddd", "lattice_lengths_A": [4.777, 8.226, 8.508], "face": "(010)", "cells_in_the_ending": 1, "outer_planes_before_relaxing": "Si, Ti at 0.7 Å, Si at 1.4 Å, Si at 2.1 Å", "on_the_relaxed_bare_face": "each element's outermost atom lies at a depth of 0.0 Å for Si and 0.6 Å for Ti", "bare_work_function_eV": 4.36}, "film": {"formula": "Cu2SnTe3", "space_group": "Imm2", "lattice_lengths_A": [4.349, 12.919, 6.039], "face": "(010)", "cells_in_the_ending": 1, "outer_planes_before_relaxing": "CuTe, SnTe at 2.3 Å", "on_the_relaxed_bare_face": "each element's outermost atom lies at a depth of 0.0 Å for Te, 0.8 Å for Cu and 2.4 Å for Sn", "note": "The lattice lengths are the unstrained crystal's, and the bare levels the strained film's.", "bare_work_function_eV": 4.42}, "fit": "4 cells of Cu₂SnTe₃(010) on 5 of TiSi₂(010), with [100] along [001], in 101.6 Å² and 138 atoms; the film is strained by −1.1% and −2.2% in the plane and +1.5% along its normal", "values": {"work_of_separation_J_per_m2": 1.54, "shortest_distance_across_A": 2.25, "contact_potential_eV": 0.06}, "standard_errors": {}, "definitions": {"work_of_separation_J_per_m2": "The energy to part the interface into two relaxed slabs, with the film still strained.", "shortest_distance_across_A": "The shortest distance between an atom of the substrate and one of the film.", "contact_potential_eV": "The film's work function less the substrate's, on the bare faces that join."}, "search": ["the learned potential PET-MAD, with D3's dispersion, relaxed 32 placings, and has a work of separation of 1.66 J/m² for this one", "TiSi₂ ends, before relaxing and in one cell of its face, in Si, Ti at 0.7 Å, Si at 1.4 Å, Si at 2.1 Å", "Cu₂SnTe₃ ends, before relaxing and in one cell of its face, in CuTe, SnTe at 2.3 Å"], "other_endings": [], "bonding": "shortest distance across 2.25 Å (Cu–Si, the film's atom first); contacts within 1.17 times their covalent radii and 0.7 Å of both atoms' shortest: Cu–Si 7.9 per nm² at 2.25–2.55 Å, Te–Ti 6.9 per nm² at 2.66–3.09 Å, Te–Si 3.9 per nm² at 2.73–2.83 Å, Cu–Ti 4.9 per nm² at 2.86–3.03 Å", "structure": {"cell_A": [[0.0, 8.508, 0.0], [-11.943, 4.254, 0.0], [0.0, 0.0, 38.4]], "symbols": "Si Ti Si Si Ti Si Si Ti Si Si Ti Si Si Ti Si Si Ti Si Si Ti Si Si Ti Si Si Ti Si Si Ti Si Si Ti Si Si Ti Si Si Ti Si Si Ti Si Si Ti Si Si Ti Si Si Ti Si Si Ti Si Si Ti Si Si Ti Si Si Ti Si Si Ti Si Si Ti Si Si Ti Si Si Ti Si Si Ti Si Si Ti Si Si Ti Si Si Ti Si Si Ti Si Te Cu Sn Te Cu Te Te Cu Sn Te Cu Te Te Cu Sn Te Cu Te Te Cu Sn Te Cu Te Te Cu Sn Te Cu Te Te Cu Sn Te Cu Te Te Cu Sn Te Cu Te Te Cu Sn Te Cu Te", "substrate_atoms": 90, "positions_from_the_learned_potential_A": [[-5.98, 10.62, 7.1], [-9.55, 8.51, 7.63], [-8.36, 10.64, 8.37], [-7.16, 8.51, 8.78], [-5.97, 2.13, 9.71], [-9.56, 8.51, 10.39], [-8.36, 10.63, 10.95], [-7.17, 8.51, 11.68], [-5.97, 10.64, 12.4], [-9.55, 8.51, 13.02], [-8.36, 10.63, 13.71], [-7.16, 8.51, 14.42], [-5.98, 2.13, 15.03], [-9.55, 8.5, 15.73], [-3.57, 2.14, 16.55], [-7.23, 8.49, 16.91], [-6.01, 10.64, 17.8], [-9.5, 8.51, 18.41], [-3.59, 6.37, 7.1], [-7.16, 4.25, 7.63], [-5.97, 6.38, 8.37], [-4.78, 4.25, 8.78], [-3.59, 6.38, 9.71], [-7.17, 4.26, 10.39], [-5.98, 6.38, 10.95], [-4.78, 4.26, 11.68], [-3.58, 6.38, 12.4], [-7.17, 4.25, 13.02], [-5.97, 6.38, 13.74], [-4.78, 4.25, 14.46], [-3.59, 6.39, 15.01], [-7.18, 4.25, 15.76], [-1.23, 6.46, 16.47], [-4.75, 4.24, 16.97], [-3.57, 6.38, 17.76], [-6.81, 4.43, 18.41], [-1.2, 2.12, 7.1], [-4.77, 8.51, 7.63], [-3.58, 2.13, 8.37], [-2.39, 8.51, 8.78], [-1.2, 2.13, 9.71], [-4.78, 8.51, 10.39], [-3.59, 2.13, 10.95], [-2.39, 8.51, 11.68], [-1.19, 2.13, 12.4], [-4.78, 8.51, 13.02], [-3.58, 2.13, 13.75], [-2.38, 8.52, 14.46], [-1.19, 2.13, 15.05], [-4.77, 8.52, 15.77], [-10.7, 6.32, 16.47], [-2.42, 8.53, 17.06], [-1.19, 2.17, 17.88], [-5.2, 8.27, 18.37], [-10.76, 10.62, 7.1], [-2.38, 4.25, 7.63], [-1.19, 6.38, 8.37], [-11.94, 8.51, 8.78], [-10.75, 10.64, 9.71], [-2.39, 4.26, 10.39], [-1.2, 6.38, 10.95], [-11.94, 8.51, 11.68], [-10.75, 10.64, 12.4], [-2.39, 4.25, 13.02], [-1.2, 6.39, 13.73], [-0.01, 4.26, 14.38], [-10.76, 10.64, 15.02], [-2.38, 4.26, 15.79], [-8.38, 10.63, 16.46], [-11.83, 8.4, 16.79], [-10.76, 10.59, 17.84], [-1.23, 5.03, 18.4], [-8.37, 6.37, 7.1], [-11.94, 12.76, 7.63], [-10.75, 6.38, 8.37], [-9.55, 4.25, 8.78], [-8.36, 6.38, 9.71], [-0.0, 0.0, 10.39], [-10.75, 6.38, 10.95], [-9.55, 4.26, 11.68], [-8.36, 6.38, 12.4], [0.0, 8.51, 13.02], [-10.75, 6.38, 13.72], [-9.55, 4.25, 14.47], [-8.35, 6.38, 15.02], [-11.94, 4.26, 15.77], [-5.97, 6.37, 16.58], [-9.55, 4.22, 17.0], [-8.35, 6.35, 17.82], [-0.22, 8.34, 18.45], [-7.39, 4.1, 31.3], [-0.32, 1.97, 30.55], [-8.62, 4.11, 28.85], [-10.49, 10.48, 28.77], [-11.79, 10.48, 26.57], [-7.19, 4.1, 26.45], [-10.34, 10.49, 24.46], [-8.91, 4.02, 24.64], [-11.46, 6.17, 22.32], [-7.7, 4.07, 22.42], [-5.99, 6.34, 19.44], [-10.74, 6.26, 19.48], [-7.39, 8.36, 31.3], [-0.32, 6.23, 30.55], [-8.62, 8.36, 28.85], [-10.49, 6.23, 28.77], [-11.79, 6.23, 26.57], [-7.19, 8.36, 26.45], [-10.1, 6.24, 24.72], [-8.87, 8.45, 24.55], [-11.37, 10.45, 21.72], [-7.68, 8.42, 22.22], [-7.32, 8.46, 19.47], [-8.38, 10.85, 19.46], [-1.42, 8.36, 31.3], [-6.29, 10.48, 30.55], [-2.65, 8.36, 28.85], [-4.52, 6.23, 28.77], [-5.82, 6.23, 26.57], [-1.22, 8.36, 26.45], [-4.28, 6.25, 24.51], [-2.81, 8.34, 24.41], [-5.65, 2.03, 22.13], [-1.4, 8.34, 22.19], [-2.32, 8.38, 19.55], [-3.8, 2.02, 19.61], [-1.42, 4.1, 31.3], [-6.29, 6.23, 30.55], [-2.65, 4.11, 28.85], [-4.52, 1.98, 28.77], [-5.82, 10.48, 26.57], [-1.22, 4.1, 26.45], [-4.23, 1.94, 24.58], [-2.91, 4.11, 24.53], [-5.95, 6.22, 22.21], [-1.31, 4.07, 22.46], [-2.25, 3.93, 20.1], [-3.56, 6.14, 20.43]], "relaxed_positions_A": [[-5.98, 10.62, 7.1], [-9.55, 8.51, 7.63], [-8.36, 10.64, 8.37], [-7.16, 8.51, 8.78], [-5.97, 2.13, 9.71], [-9.56, 8.51, 10.39], [-8.36, 10.63, 10.95], [-7.17, 8.51, 11.68], [-5.97, 10.64, 12.4], [-9.55, 8.51, 13.02], [-8.36, 10.64, 13.74], [-7.17, 8.51, 14.44], [-5.98, 2.13, 15.06], [-9.55, 8.51, 15.82], [-3.57, 2.14, 16.63], [-7.22, 8.5, 16.97], [-6.0, 10.63, 17.83], [-9.5, 8.52, 18.49], [-3.59, 6.37, 7.1], [-7.16, 4.25, 7.63], [-5.97, 6.38, 8.37], [-4.78, 4.25, 8.78], [-3.59, 6.38, 9.71], [-7.17, 4.26, 10.39], [-5.98, 6.38, 10.95], [-4.78, 4.26, 11.68], [-3.58, 6.38, 12.4], [-7.17, 4.25, 13.02], [-5.97, 6.38, 13.78], [-4.77, 4.25, 14.49], [-3.58, 6.39, 15.06], [-7.17, 4.25, 15.79], [-1.22, 6.45, 16.55], [-4.76, 4.24, 17.05], [-3.57, 6.38, 17.82], [-6.84, 4.46, 18.44], [-1.2, 2.12, 7.1], [-4.77, 8.51, 7.63], [-3.58, 2.13, 8.37], [-2.39, 8.51, 8.78], [-1.2, 2.13, 9.71], [-4.78, 8.51, 10.39], [-3.59, 2.13, 10.95], [-2.39, 8.51, 11.68], [-1.19, 2.13, 12.4], [-4.78, 8.51, 13.02], [-3.58, 2.13, 13.78], [-2.38, 8.52, 14.49], [-1.19, 2.14, 15.11], [-4.78, 8.53, 15.85], [-10.71, 6.33, 16.57], [-2.38, 8.53, 17.13], [-1.2, 2.19, 17.92], [-5.17, 8.29, 18.47], [-10.76, 10.62, 7.1], [-2.38, 4.25, 7.63], [-1.19, 6.38, 8.37], [-11.94, 8.51, 8.78], [-10.75, 10.64, 9.71], [-2.39, 4.26, 10.39], [-1.2, 6.38, 10.95], [-11.94, 8.51, 11.68], [-10.75, 10.64, 12.4], [-2.39, 4.25, 13.02], [-1.2, 6.39, 13.78], [-0.0, 4.26, 14.41], [-10.75, 10.64, 15.07], [-2.38, 4.26, 15.86], [-8.36, 10.65, 16.52], [-11.83, 8.43, 16.86], [-10.76, 10.6, 17.85], [-1.33, 4.96, 18.45], [-8.37, 6.37, 7.1], [-11.94, 12.76, 7.63], [-10.75, 6.38, 8.37], [-9.55, 4.25, 8.78], [-8.36, 6.38, 9.71], [-0.0, 0.0, 10.39], [-10.75, 6.38, 10.95], [-9.55, 4.26, 11.68], [-8.36, 6.38, 12.4], [0.0, 8.51, 13.02], [-10.75, 6.38, 13.75], [-9.56, 4.25, 14.49], [-8.37, 6.37, 15.07], [-11.93, 4.26, 15.83], [-5.97, 6.37, 16.61], [-9.53, 4.23, 17.1], [-8.35, 6.37, 17.84], [-0.2, 8.35, 18.51], [-7.42, 4.06, 31.42], [-0.35, 1.93, 30.67], [-8.65, 4.06, 28.97], [-10.52, 10.44, 28.88], [-11.83, 10.44, 26.68], [-7.22, 4.06, 26.57], [-10.38, 10.45, 24.61], [-8.94, 3.97, 24.78], [-11.43, 6.12, 22.44], [-7.82, 4.03, 22.53], [-5.95, 6.33, 19.52], [-10.77, 6.33, 19.53], [-7.42, 8.32, 31.42], [-0.35, 6.19, 30.67], [-8.65, 8.32, 28.97], [-10.52, 6.19, 28.88], [-11.83, 6.19, 26.68], [-7.22, 8.32, 26.57], [-10.11, 6.18, 24.89], [-8.96, 8.4, 24.73], [-11.39, 10.39, 21.89], [-7.89, 8.37, 22.37], [-7.3, 8.46, 19.49], [-8.38, 10.85, 19.51], [-1.45, 8.32, 31.42], [-6.32, 10.44, 30.67], [-2.68, 8.32, 28.97], [-4.55, 6.19, 28.88], [-5.86, 6.19, 26.68], [-1.25, 8.32, 26.57], [-4.36, 6.22, 24.57], [-2.87, 8.3, 24.52], [-5.81, 1.94, 22.2], [-1.42, 8.3, 22.3], [-2.28, 8.38, 19.67], [-3.74, 2.03, 19.68], [-1.45, 4.06, 31.42], [-6.32, 6.19, 30.67], [-2.68, 4.06, 28.97], [-4.55, 1.94, 28.88], [-5.86, 10.44, 26.68], [-1.25, 4.06, 26.57], [-4.32, 1.91, 24.64], [-3.0, 4.08, 24.67], [-6.06, 6.21, 22.23], [-1.32, 4.0, 22.64], [-2.11, 3.85, 20.24], [-3.49, 6.09, 20.47]], "largest_force_eV_per_A": 0.023}, "notes_on_the_results": {"warnings": ["Cu₂SnTe₃ has few states at its Fermi level, which its faces, strain or doping can therefore move, and it's calculated without spin–orbit coupling.", "The joined cell has rearranged, moving an atom of Si in TiSi₂ by 1.3 Å and an atom of Cu in Cu₂SnTe₃ by 3.7 Å, and another search could end elsewhere.", "The crystals have begun to react or mix, and the values include that. These atoms have lost at least half of their shortest bonds to their own crystal, and are bonded to the other: 1 Cu of Cu₂SnTe₃ (from Te to Si) and 2 Te of Cu₂SnTe₃ (from Cu to Si)."]}, "run_times": ["structure search with the learned potential PET-MAD and D3 (138 atoms): 214 s on 16 vCPUs (Intel Xeon).", "r²SCAN+rVV10 relaxation of a slab in our DFT code, 3 runs (48 to 138 atoms): 51 to 508 s each on 16 vCPUs (AMD EPYC, Intel Xeon).", "r²SCAN+rVV10 single point of a slab in our DFT code (138 atoms): 387 s on 60 vCPUs (AMD EPYC).", "r²SCAN+rVV10 single point of a slab in our DFT code, 2 runs (48 to 90 atoms): 206 to 221 s each on 16 vCPUs (AMD EPYC, Intel Xeon)."]}